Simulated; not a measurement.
{"formula": "La2Mg3Rh2", "space_group": "C2/m", "property": "electric field gradients and quadrupole couplings", "method": {"name": "r²SCAN", "program": "dft", "known_error": "In our tests on 74 crystals, 83 quadrupole couplings of various elements lay typically 10% from the measured ones, and within 25% four times in five, though small ones can be far off."}, "notes": ["The gradients are for atoms at rest. Vzz is the tensor's principal value of largest size. A coupling is the size of eQVzz/h, for the isotope's tabulated quadrupole moment Q (Stone, IAEA, INDC(NDS)-0833, 2021). A site's number counts its element's sites in the structure's order."], "caution": "Some of these results are doubtful; see the notes after them.", "values": {"sites": {"La": {"Vzz_1e21_V_per_m2": -5.31, "asymmetry": 0.14, "Vzz_axis": "at 49° to its shortest bond (to Rh)", "isotope": "139La", "quadrupole_coupling_size_MHz": 26.5, "highest_NQR_line_MHz": 5.66}, "Mg1": {"Vzz_1e21_V_per_m2": 2.49, "asymmetry": 0.23, "isotope": "25Mg", "quadrupole_coupling_size_MHz": 12.0, "highest_NQR_line_MHz": 3.56}, "Mg2": {"Vzz_1e21_V_per_m2": -1.07, "asymmetry": 0.8, "isotope": "25Mg", "quadrupole_coupling_size_MHz": 5.16, "highest_NQR_line_MHz": 1.41}, "Rh": {"Vzz_1e21_V_per_m2": -9.09, "asymmetry": 0.53}}}, "structure": {"cell": {"a": 10.589, "b": 4.188, "c": 7.836, "beta": 112.48}, "sites": [["La", "4i", 0.3517, 0, 0.2162], ["Mg", "2a", 0, 0, 0], ["Mg", "4i", 0.1397, 0, 0.4345], ["Rh", "4i", 0.3505, 0, 0.8059]], "relaxed_in": "r²SCAN", "starting_structure": "a calculated one from the Alexandria database"}, "ground_state": {"method": "r²SCAN", "program": "dft", "energy_above_hull_meV_per_atom": 25, "magnetic_order": "none"}, "notes_on_the_results": {"notes": ["At Mg1, Mg2 and Rh, a coarser mesh of k-points may change the gradient by up to a quarter, or by 0.04 × 10²¹ V/m² where it is small."]}, "run_times": {"this_property": ["r²SCAN single point with electric field gradients, 2 runs (7 atoms): 14 s (1,323 k-points) and 29 s (2,800 k-points) on 16 vCPUs (AMD EPYC)."]}}